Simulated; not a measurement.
{"formula": "C10H18O7", "space_group": "P2_1", "property": "electric field gradients and quadrupole couplings", "method": {"name": "r²SCAN+rVV10", "program": "dft", "known_error": "In our tests on 74 crystals, 83 quadrupole couplings of various elements lay typically 10% from the measured ones, and within 25% four times in five, though small ones can be far off."}, "notes": ["The gradients are for atoms at rest. Vzz is the tensor's principal value of largest size. A coupling is the size of eQVzz/h, for the isotope's tabulated quadrupole moment Q (Stone, IAEA, INDC(NDS)-0833, 2021). A site's number counts its element's sites in the structure's order.", "Our tests had no ²H. Where water or a CH₃, NH₃ or NH₄ group turns, a measured coupling is an average, and can be far smaller.", "The remaining notes are on the crystal's structure and ground state.", "In a crystal of molecules, the gap in r²SCAN+rVV10 was typically 35 to 45% narrower than by G₀W₀ in our tests."], "caution": "Some of these results are doubtful; see the notes after them.", "values": {"sites": {"C1": {"Vzz_1e21_V_per_m2": -3.67, "asymmetry": 0.83}, "C2": {"Vzz_1e21_V_per_m2": 4.23, "asymmetry": 0.06}, "C3": {"Vzz_1e21_V_per_m2": 4.81, "asymmetry": 0.26}, "C4": {"Vzz_1e21_V_per_m2": 3.55, "asymmetry": 0.21}, "C5": {"Vzz_1e21_V_per_m2": -3.89, "asymmetry": 0.91}, "C6": {"Vzz_1e21_V_per_m2": 3.77, "asymmetry": 0.11}, "C7": {"Vzz_1e21_V_per_m2": 0.88, "asymmetry": 0.57}, "C8": {"Vzz_1e21_V_per_m2": 3.59, "asymmetry": 0.26}, "C9": {"Vzz_1e21_V_per_m2": 3.56, "asymmetry": 0.07}, "C10": {"Vzz_1e21_V_per_m2": 0.96, "asymmetry": 0.18}, "H1": {"Vzz_1e21_V_per_m2": 2.84, "asymmetry": 0.08, "isotope": "2H", "quadrupole_coupling_size_MHz": 0.196, "highest_NQR_line_MHz": 0.151}, "H2": {"Vzz_1e21_V_per_m2": 2.71, "asymmetry": 0.05, "isotope": "2H", "quadrupole_coupling_size_MHz": 0.187, "highest_NQR_line_MHz": 0.143}, "H3": {"Vzz_1e21_V_per_m2": 2.59, "asymmetry": 0.06, "isotope": "2H", "quadrupole_coupling_size_MHz": 0.179, "highest_NQR_line_MHz": 0.137}, "H4": {"Vzz_1e21_V_per_m2": 2.72, "asymmetry": 0.04, "isotope": "2H", "quadrupole_coupling_size_MHz": 0.188, "highest_NQR_line_MHz": 0.143}, "H5": {"Vzz_1e21_V_per_m2": 2.7, "asymmetry": 0.08, "isotope": "2H", "quadrupole_coupling_size_MHz": 0.186, "highest_NQR_line_MHz": 0.143}, "H6": {"Vzz_1e21_V_per_m2": 3.01, "asymmetry": 0.18, "isotope": "2H", "quadrupole_coupling_size_MHz": 0.208, "highest_NQR_line_MHz": 0.165}, "H7": {"Vzz_1e21_V_per_m2": 2.6, "asymmetry": 0.03, "isotope": "2H", "quadrupole_coupling_size_MHz": 0.18, "highest_NQR_line_MHz": 0.136}, "H8": {"Vzz_1e21_V_per_m2": 2.63, "asymmetry": 0.1, "isotope": "2H", "quadrupole_coupling_size_MHz": 0.182, "highest_NQR_line_MHz": 0.141}, "H9": {"Vzz_1e21_V_per_m2": 3.0, "asymmetry": 0.16, "isotope": "2H", "quadrupole_coupling_size_MHz": 0.207, "highest_NQR_line_MHz": 0.164}, "H10": {"Vzz_1e21_V_per_m2": 2.6, "asymmetry": 0.04, "isotope": "2H", "quadrupole_coupling_size_MHz": 0.18, "highest_NQR_line_MHz": 0.136}, "H11": {"Vzz_1e21_V_per_m2": 2.71, "asymmetry": 0.02, "isotope": "2H", "quadrupole_coupling_size_MHz": 0.187, "highest_NQR_line_MHz": 0.142}, "H12": {"Vzz_1e21_V_per_m2": 2.59, "asymmetry": 0.08, "isotope": "2H", "quadrupole_coupling_size_MHz": 0.179, "highest_NQR_line_MHz": 0.138}, "H13": {"Vzz_1e21_V_per_m2": 2.83, "asymmetry": 0.04, "isotope": "2H", "quadrupole_coupling_size_MHz": 0.195, "highest_NQR_line_MHz": 0.148}, "H14": {"Vzz_1e21_V_per_m2": 3.32, "asymmetry": 0.15, "isotope": "2H", "quadrupole_coupling_size_MHz": 0.229, "highest_NQR_line_MHz": 0.181}, "H15": {"Vzz_1e21_V_per_m2": 2.8, "asymmetry": 0.04, "isotope": "2H", "quadrupole_coupling_size_MHz": 0.193, "highest_NQR_line_MHz": 0.147}, "H16": {"Vzz_1e21_V_per_m2": 2.55, "asymmetry": 0.07, "isotope": "2H", "quadrupole_coupling_size_MHz": 0.176, "highest_NQR_line_MHz": 0.135}, "H17": {"Vzz_1e21_V_per_m2": 2.82, "asymmetry": 0.04, "isotope": "2H", "quadrupole_coupling_size_MHz": 0.195, "highest_NQR_line_MHz": 0.148}, "H18": {"Vzz_1e21_V_per_m2": 2.57, "asymmetry": 0.05, "isotope": "2H", "quadrupole_coupling_size_MHz": 0.178, "highest_NQR_line_MHz": 0.136}, "O1": {"Vzz_1e21_V_per_m2": 17.4, "asymmetry": 0.99, "isotope": "17O", "quadrupole_coupling_size_MHz": 10.8, "highest_NQR_line_MHz": 2.85}, "O2": {"Vzz_1e21_V_per_m2": 15.6, "asymmetry": 0.37, "Vzz_axis": "at 33° to its shortest bond (to C)", "isotope": "17O", "quadrupole_coupling_size_MHz": 9.68, "highest_NQR_line_MHz": 2.83}, "O3": {"Vzz_1e21_V_per_m2": 17.6, "asymmetry": 0.97, "isotope": "17O", "quadrupole_coupling_size_MHz": 10.9, "highest_NQR_line_MHz": 2.89}, "O4": {"Vzz_1e21_V_per_m2": 15.4, "asymmetry": 0.97, "isotope": "17O", "quadrupole_coupling_size_MHz": 9.55, "highest_NQR_line_MHz": 2.54}, "O5": {"Vzz_1e21_V_per_m2": -16.0, "asymmetry": 0.95, "Vzz_axis": "at 89° to the line to its nearest atom, an H", "isotope": "17O", "quadrupole_coupling_size_MHz": 9.93, "highest_NQR_line_MHz": 2.65}, "O6": {"Vzz_1e21_V_per_m2": -14.5, "asymmetry": 0.02, "Vzz_axis": "at 88° to its shortest bond (to C)", "isotope": "17O", "quadrupole_coupling_size_MHz": 8.97, "highest_NQR_line_MHz": 2.69}, "O7": {"Vzz_1e21_V_per_m2": -16.0, "asymmetry": 0.92, "Vzz_axis": "at 87° to the line to its nearest atom, an H", "isotope": "17O", "quadrupole_coupling_size_MHz": 9.89, "highest_NQR_line_MHz": 2.65}}}, "structure": {"cell": {"a": 5.622, "b": 7.817, "c": 12.92, "beta": 88.7}, "sites": [["C", "2a", -0.0002, 0, 0.115], ["C", "2a", 0.0536, 0.2354, 0.2242], ["C", "2a", 0.1623, 0.2003, 0.6781], ["C", "2a", 0.1526, 0.4362, 0.9733], ["C", "2a", 0.1579, 0.7431, 0.4377], ["C", "2a", 0.21, 0.3249, 0.7636], ["C", "2a", 0.2358, 0.8528, 0.5262], ["C", "2a", 0.369, 0.2473, 0.8456], ["C", "2a", 0.3948, 0.3801, 0.9314], ["C", "2a", 0.4291, 0.7707, 0.5898], ["H", "2a", -0.0305, 0.3567, 0.2437], ["H", "2a", 0.0389, 0.1018, 0.7047], ["H", "2a", 0.0609, 0.327, 1.0089], ["H", "2a", 0.0775, 0.8851, 0.5726], ["H", "2a", 0.075, 0.1586, 0.2943], ["H", "2a", 0.1079, 0.0973, 0.9006], ["H", "2a", 0.1824, 0.0233, 0.0876], ["H", "2a", 0.2285, 0.2594, 0.1879], ["H", "2a", 0.2676, 0.6581, 0.0251], ["H", "2a", 0.2988, 0.4389, 0.7317], ["H", "2a", 0.2992, 0.9739, 0.4927], ["H", "2a", 0.3293, 0.1445, 0.6499], ["H", "2a", 0.3755, 0.6427, 0.6149], ["H", "2a", 0.416, 0.9067, 0.9434], ["H", "2a", 0.405, 0.2607, 0.4552], ["H", "2a", 0.4818, 0.4927, 0.8966], ["H", "2a", 0.4643, 0.8479, 0.6581], ["H", "2a", 0.4553, 0.721, 0.1891], ["O", "2a", 0.0172, 0.8726, 0.1923], ["O", "2a", 0.0603, 0.2905, 0.5925], ["O", "2a", 0.0992, 0.6521, 0.8465], ["O", "2a", 0.1727, 0.5608, 0.0523], ["O", "2a", 0.2792, 0.0879, 0.8822], ["O", "2a", 0.272, 0.6277, 0.3986], ["O", "2a", 0.4645, 0.8123, 0.9885]], "relaxed_in": "r²SCAN+rVV10", "starting_structure": "a measured one from the Crystallography Open Database"}, "ground_state": {"method": "r²SCAN+rVV10", "program": "dft", "energy_above_hull_meV_per_atom": 193, "magnetic_order": "none"}, "notes_on_the_results": {"notes": ["By Löwdin's projections, O1's p orbital along the axis of Vzz holds 1.25 electrons, and the two across it 1.75 each on average; O3's p orbital along the axis of Vzz holds 1.25 electrons, and the two across it 1.75 each on average; O5's p orbital along the axis of Vzz holds 1.92 electrons, and the two across it 1.50 each on average. These counts move charge from anions to cations, so they compare only between sites with like neighbours, and to about 0.03 electron. In our tests such counts followed large changes of a gradient, but not always those of about 10%.", "Where the asymmetry is near 1, Vzz's sign and axis say little.", "The remaining notes are on the crystal's structure and ground state.", "Its volume ends 8% smaller than in the measured structure from which it began. The calculation leaves out thermal and zero-point expansion."]}, "run_times": {"this_property": ["r²SCAN+rVV10 single point with electric field gradients (70 atoms, 72 k-points): 24 s on 16 vCPUs (AMD EPYC).", "r²SCAN+rVV10 single point (70 atoms, 72 k-points): 34 s on 16 vCPUs (AMD EPYC).", "Together these used 15 vCPU-minutes."]}}